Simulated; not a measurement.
{"series": "Loss of F from SnFₙCl₄₋ₙ as a radical, in the gas", "what_changes": "the number of F ligands, n", "about": "These values are gathered from the members' own records, and the series may have further members that aren't given here. A pair of members is compared in the methods that have both. The methods disagree on it if two put it in opposite orders, each by more than any stated margin, and it's otherwise too close to tell if one is within that margin. Signs are counted likewise. A percentage is null where the mean size is within the margin. Agreement between methods doesn't show that they're right.", "quantities": [{"quantity": "the reaction's enthalpy at 298 K, in kJ/mol", "methods_and_checks": ["Single points, in Gaussian bases, on PBE0-D3(BJ) structures, with shared vibrational and spin–orbit terms. CCSD(T) is in a triple-zeta basis, with MP2's correction to quadruple zeta. A member may never have been made. The check that follows covers only the members that are marked as within it. On 36 measured main-group bond enthalpies (nearly all to H, halogens or alkyls, and none of them to Ga or In), ωB97M-V is off by a mean of 10 kJ/mol (3.1%), and passes the marks that were set beforehand."], "members": [{"member": "SnFCl3", "note": "It's within the check.", "ωB97M-V": 450.3, "PBE0-D3(BJ)": 433.2, "r²SCAN-D4": 443.1, "ωB97M(2)": 455.6, "CCSD(T)": 452.5}, {"member": "SnF2Cl2", "note": "It's within the check.", "ωB97M-V": 449.5, "PBE0-D3(BJ)": 433.7, "r²SCAN-D4": 443.1, "ωB97M(2)": 454.4, "CCSD(T)": 453.5}, {"member": "SnF3Cl", "note": "It's within the check.", "ωB97M-V": 446.9, "PBE0-D3(BJ)": 432.4, "r²SCAN-D4": 441.3, "ωB97M(2)": 451.4, "CCSD(T)": 452.6}, {"member": "SnF4", "note": "It's within the check.", "ωB97M-V": 442.3, "PBE0-D3(BJ)": 429.2, "r²SCAN-D4": 437.6, "ωB97M(2)": 446.4, "CCSD(T)": 450.0}], "agreement": {"margin": 4.0, "all methods": {"on_each_member's_sign": {"agree": 4, "disagree": 0}, "on_each_pair's_order": {"agree": 0, "disagree": 0, "too_close_to_tell": 6}}, "PBE0-D3(BJ) against ωB97M-V": {"on_each_member's_sign": {"agree": 4, "disagree": 0}, "on_each_pair's_order": {"agree": 1, "disagree": 0, "too_close_to_tell": 5}, "mean_difference": -15.1, "mean_absolute_difference_as_percent_of_the_mean_size": 3.4, "mean_absolute_difference_in_changes_between_members_as_percent_of_their_mean_size": 50.0}, "r²SCAN-D4 against ωB97M-V": {"on_each_member's_sign": {"agree": 4, "disagree": 0}, "on_each_pair's_order": {"agree": 2, "disagree": 0, "too_close_to_tell": 4}, "mean_difference": -5.97, "mean_absolute_difference_as_percent_of_the_mean_size": 1.3, "mean_absolute_difference_in_changes_between_members_as_percent_of_their_mean_size": 31.2}, "ωB97M(2) against ωB97M-V": {"on_each_member's_sign": {"agree": 4, "disagree": 0}, "on_each_pair's_order": {"agree": 3, "disagree": 0, "too_close_to_tell": 3}, "mean_difference": 4.7, "mean_absolute_difference_as_percent_of_the_mean_size": 1.1, "mean_absolute_difference_in_changes_between_members_as_percent_of_their_mean_size": 15.0}, "CCSD(T) against ωB97M-V": {"on_each_member's_sign": {"agree": 4, "disagree": 0}, "on_each_pair's_order": {"agree": 0, "disagree": 0, "too_close_to_tell": 6}, "mean_difference": 4.9, "mean_absolute_difference_as_percent_of_the_mean_size": 1.1, "mean_absolute_difference_in_changes_between_members_as_percent_of_their_mean_size": 68.4}}}, {"quantity": "the length of the bond that breaks, in Å", "methods_and_checks": ["Relaxed in PBE0-D3(BJ), in the DFT code. On 33 measured gas-phase bond lengths, PBE0-D3(BJ) is off by a mean of 0.009 Å (0.5%), and passes the marks that were set beforehand."], "members": [{"member": "SnFCl3", "PBE0-D3(BJ)": 1.894}, {"member": "SnF2Cl2", "PBE0-D3(BJ)": 1.889}, {"member": "SnF3Cl", "PBE0-D3(BJ)": 1.884}, {"member": "SnF4", "PBE0-D3(BJ)": 1.879}]}]}